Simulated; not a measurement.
{"series": "Exchange of hydroxide, oxide or water for C₃H₄O₄, to give M(IV) with 1 × malonate, at a net charge of −1", "what_changes": "the element M", "about": "These values are gathered from the members' own records, and the series may have further members that aren't given here. A pair of members is compared in the methods that have both. The methods disagree on it if two put it in opposite orders, each by more than any stated margin, and it's otherwise too close to tell if one is within that margin. Signs are counted likewise. A percentage is null where the mean size is within the margin. Agreement between methods doesn't show that they're right.", "quantities": [{"quantity": "log₁₀ K of exchange, with 12 outer waters", "methods_and_checks": ["Single points in def2-TZVPD and SMD water, with any CCSD(T) in a local approximation (DLPNO) and near its basis limit, on B3LYP-D4's structures and vibrations of the lowest forms that a learned potential proposed, at 25 °C. Any CCSD(T) has ωB97M-V's outer waters. All methods share their arrangements, which scatter by about 6 kJ/mol a solute, so small differences between members may be chance. We found too few measured constants of this sort to check it. As a rough guide, this is the check of our binding constants. Against 553 binding constants that were measured, or follow from measured constants, ωB97M-V's values with 12 outer waters were 2.5 powers of ten off on average (50% of their mean size), with a mean error of +1.8."], "members": [{"member": "Si", "note": "[SiO(OH)₃]⁻ + C₃H₄O₄ ⇌ [Si(C₃H₂O₄)(OH)₃]⁻ + H₂O.", "ωB97M-V": 2.6, "PBE0-D3(BJ)": 0.9, "r²SCAN-D4": 0.8, "CCSD(T)": 2.5}, {"member": "Ge", "note": "[Ge(OH)₅]⁻ + C₃H₄O₄ ⇌ [Ge(C₃H₂O₄)(OH)₃(H₂O)]⁻ + H₂O.", "ωB97M-V": 6.6, "PBE0-D3(BJ)": 5.5, "r²SCAN-D4": 5.9, "CCSD(T)": 4.6}], "agreement": {"margin": 0.5, "all methods": {"on_each_member's_sign": {"agree": 2, "disagree": 0}, "on_each_pair's_order": {"agree": 1, "disagree": 0}}, "PBE0-D3(BJ) against ωB97M-V": {"on_each_member's_sign": {"agree": 2, "disagree": 0}, "on_each_pair's_order": {"agree": 1, "disagree": 0}, "mean_difference": -1.4, "mean_absolute_difference_as_percent_of_the_mean_size": 30.4, "mean_absolute_difference_in_changes_between_members_as_percent_of_their_mean_size": 15.0}, "r²SCAN-D4 against ωB97M-V": {"on_each_member's_sign": {"agree": 2, "disagree": 0}, "on_each_pair's_order": {"agree": 1, "disagree": 0}, "mean_difference": -1.25, "mean_absolute_difference_as_percent_of_the_mean_size": 27.2, "mean_absolute_difference_in_changes_between_members_as_percent_of_their_mean_size": 27.5}, "CCSD(T) against ωB97M-V": {"on_each_member's_sign": {"agree": 2, "disagree": 0}, "on_each_pair's_order": {"agree": 1, "disagree": 0}, "mean_difference": -1.05, "mean_absolute_difference_as_percent_of_the_mean_size": 22.8, "mean_absolute_difference_in_changes_between_members_as_percent_of_their_mean_size": 47.5}}}, {"quantity": "log₁₀ K of exchange, with no outer waters", "methods_and_checks": ["Single points in def2-TZVPD and SMD water, with any CCSD(T) in a local approximation (DLPNO) and near its basis limit, on B3LYP-D4's structures and vibrations of the lowest forms that a learned potential proposed, at 25 °C. Each species' form was chosen by ωB97M-V, allowing for outer waters, and so needn't be its lowest without them, or in another method. We found too few measured constants of this sort to check it. As a rough guide, this is the check of our binding constants. Against 553 binding constants that were measured, or follow from measured constants, ωB97M-V's values with no outer waters were 9.3 powers of ten off on average (185% of their mean size), with a mean error of +9.3."], "members": [{"member": "Si", "note": "[SiO(OH)₃]⁻ + C₃H₄O₄ ⇌ [Si(C₃H₂O₄)(OH)₃]⁻ + H₂O.", "ωB97M-V": 6.1, "PBE0-D3(BJ)": 6.4, "r²SCAN-D4": 6.5, "LC-ωPBE-D3(BJ)": 6.7, "CCSD(T)": 5.9}, {"member": "Ge", "note": "[Ge(OH)₅]⁻ + C₃H₄O₄ ⇌ [Ge(C₃H₂O₄)(OH)₃(H₂O)]⁻ + H₂O.", "ωB97M-V": 5.8, "PBE0-D3(BJ)": 5.5, "r²SCAN-D4": 6.2, "LC-ωPBE-D3(BJ)": 5.5, "CCSD(T)": 3.9}], "agreement": {"margin": 0.5, "all methods": {"on_each_member's_sign": {"agree": 2, "disagree": 0}, "on_each_pair's_order": {"agree": 0, "disagree": 0, "too_close_to_tell": 1}}, "PBE0-D3(BJ) against ωB97M-V": {"on_each_member's_sign": {"agree": 2, "disagree": 0}, "on_each_pair's_order": {"agree": 0, "disagree": 0, "too_close_to_tell": 1}, "mean_difference": 0.0, "mean_absolute_difference_as_percent_of_the_mean_size": 5.0, "mean_absolute_difference_in_changes_between_members_as_percent_of_their_mean_size": null}, "r²SCAN-D4 against ωB97M-V": {"on_each_member's_sign": {"agree": 2, "disagree": 0}, "on_each_pair's_order": {"agree": 0, "disagree": 0, "too_close_to_tell": 1}, "mean_difference": 0.4, "mean_absolute_difference_as_percent_of_the_mean_size": 6.7, "mean_absolute_difference_in_changes_between_members_as_percent_of_their_mean_size": null}, "LC-ωPBE-D3(BJ) against ωB97M-V": {"on_each_member's_sign": {"agree": 2, "disagree": 0}, "on_each_pair's_order": {"agree": 0, "disagree": 0, "too_close_to_tell": 1}, "mean_difference": 0.15, "mean_absolute_difference_as_percent_of_the_mean_size": 7.6, "mean_absolute_difference_in_changes_between_members_as_percent_of_their_mean_size": null}, "CCSD(T) against ωB97M-V": {"on_each_member's_sign": {"agree": 2, "disagree": 0}, "on_each_pair's_order": {"agree": 0, "disagree": 0, "too_close_to_tell": 1}, "mean_difference": -1.05, "mean_absolute_difference_as_percent_of_the_mean_size": 17.6, "mean_absolute_difference_in_changes_between_members_as_percent_of_their_mean_size": null}}}, {"quantity": "the product's shortest bond from the centre to that ligand, in Å", "methods_and_checks": ["B3LYP-D4 in C-PCM water, with no outer waters. Each species' form was chosen by ωB97M-V, allowing for outer waters, and so needn't be its lowest without them, or in another method."], "members": [{"member": "Si", "note": "In [Si(C₃H₂O₄)(OH)₃]⁻.", "B3LYP-D4": 1.731}, {"member": "Ge", "note": "In [Ge(C₃H₂O₄)(OH)₃(H₂O)]⁻.", "B3LYP-D4": 1.937}]}]}